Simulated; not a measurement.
{"material": "amorphous Ca₀.₆Al₀.₄O₁.₂ on 4H-SiC", "family": "amorphous insulators on GaN and silicon carbide", "design": {"channel": "4H-SiC", "host": "Ca", "guest": "Al", "share": 0.4, "nitrogen": 0}, "what": "one periodic stack of amorphous Ca₀.₆Al₀.₄O₁.₂ and 4H-SiC(0001), with two interfaces", "formula": "Al20Ca30C120H24O72Si120", "method": "Quenched from the melt with the learned potential PET-MAD, and partly relaxed in r²SCAN with the channel's inner planes held. The barriers use this stack's line-up, HSE06 edges for the channel, and dielectric-dependent PBE0 edges for the vibrating glass. The channel is two mirrored halves, whose backs are capped with hydrogen and face each other across a gap.", "check_against_measurements": {"summary": "Barriers for holes were compared with 18 photoemission values from three groups, mostly of simple oxides on GaN. A change of insulator within one group's values was 0.63 eV off, against 1.03 eV for predicting no change, but among the metal oxides alone it was hardly better than predicting no change. Barriers for electrons failed the same check (1.6 eV off, no better than no change), and oxynitrides, the interface's own dipole and the other properties are unchecked.", "properties": {"barrier for holes": {"bar": "missed, with an error in a change of 0.63 eV, where 0.5 was allowed and predicting no change gives 1.03", "least_change_taken_as_resolved": "0.65 eV"}}, "failed": {"barrier for electrons": "an error in a change of 1.63 eV, against a bar of 0.50 and 1.60 for predicting no change"}}, "known_limit": "Against 12 measured cases on GaN and SiC, ten of this method's conduction edges were within about 0.8 eV, as often high as low. MgO's was about 3 eV too low, and that of an oxide of Al and Ti 1.5 eV too high. So a change in the barrier for electrons between insulators was no better than predicting none.", "caveats": ["By our own rule, a cell is partly crystallised if its cations' strongest Bragg peak is over half a perfect crystal's. Glassy ones have 0.15 to 0.4 of it, and some lie between.", "The hybrid's gaps of these glasses can miss those of real films by about 2 eV either way. Silica's is 9.9 eV against a measured 8.9 (Afanas'ev and Stesmans, 2000), and MgO's barriers on GaN are 2.3 eV for holes and 0.1 for electrons, against a measured 1.2 and 2.8 (Supardan and colleagues, 2019)."], "quench_ps": 13.8, "partly_crystallised": false, "strongest_bragg_peak_of_the_cations": 0.264, "barriers_ev": {"electrons": -0.312, "holes": 3.168}, "r2scan_gap_at_one_k_point_ev": 1.725, "largest_force_left_ev_angstrom": 0.082, "structure_from_learned_potential": {"lattice_angstrom": [[9.228, 5.328, 0.0], [-9.228, 5.328, 0.0], [0.0, 0.0, 49.599]], "sites_fractional": [["Si", 0.9982, 0.503, 0.5536], ["Si", 0.1645, 0.8349, 0.5543], ["Si", 0.0006, 0.008, 0.5537], ["Si", 0.1685, 0.3393, 0.5526], ["Si", 0.3363, 0.6735, 0.555], ["Si", 0.3343, 0.1693, 0.5513], ["Si", 0.5016, 0.5065, 0.5508], ["Si", 0.666, 0.8385, 0.5512], ["Si", 0.4959, 0.0054, 0.5531], ["Si", 0.663, 0.3356, 0.554], ["Si", 0.8321, 0.6714, 0.5515], ["Si", 0.8323, 0.1694, 0.5525], ["C", 0.1667, 0.6693, 0.5411], ["C", 0.3298, 0.0005, 0.5396], ["C", 0.167, 0.1706, 0.5401], ["C", 0.3346, 0.5063, 0.54], ["C", 0.4994, 0.8395, 0.5404], ["C", 0.5005, 0.3377, 0.5396], ["C", 0.6672, 0.6721, 0.5385], ["C", 0.8343, 0.0043, 0.5398], ["C", 0.6656, 0.1707, 0.5405], ["C", 0.8309, 0.5021, 0.5407], ["C", 0.0, 0.8391, 0.5408], ["C", 0.9993, 0.3366, 0.5403], ["Si", 0.1669, 0.6671, 0.5026], ["Si", 0.3323, 0.9993, 0.5018], ["Si", 0.1664, 0.167, 0.5019], ["Si", 0.3332, 0.5014, 0.5019], ["Si", 0.4992, 0.8342, 0.5021], ["Si", 0.5004, 0.334, 0.5016], ["Si", 0.6668, 0.6676, 0.5011], ["Si", 0.8338, 0.0008, 0.5017], ["Si", 0.6664, 0.1674, 0.5021], ["Si", 0.8327, 0.4998, 0.5022], ["Si", 0.0004, 0.8348, 0.5022], ["Si", 0.9999, 0.3341, 0.5021], ["C", 0.1667, 0.5, 0.4892], ["C", 0.3333, 0.8333, 0.4892], ["C", 0.1667, 1.0, 0.4892], ["C", 0.3333, 0.3333, 0.4892], ["C", 0.5, 0.6667, 0.4892], ["C", 0.5, 0.1667, 0.4892], ["C", 0.6667, 0.5, 0.4892], ["C", 0.8333, 0.8333, 0.4892], ["C", 0.6667, 1.0, 0.4892], ["C", 0.8333, 0.3333, 0.4892], ["C", 0.0, 0.6667, 0.4892], ["C", 0.0, 0.1667, 0.4892], ["Si", 0.1667, 0.5, 0.451], ["Si", 0.3333, 0.8333, 0.451], ["Si", 0.1667, 1.0, 0.451], ["Si", 0.3333, 0.3333, 0.451], ["Si", 0.5, 0.6667, 0.451], ["Si", 0.5, 0.1667, 0.451], ["Si", 0.6667, 0.5, 0.451], ["Si", 0.8333, 0.8333, 0.451], ["Si", 0.6667, 1.0, 0.451], ["Si", 0.8333, 0.3333, 0.451], ["Si", 0.0, 0.6667, 0.451], ["Si", 0.0, 0.1667, 0.451], ["C", 0.1667, 0.6667, 0.4383], ["C", 0.3333, 0.0, 0.4383], ["C", 0.1667, 0.1667, 0.4383], ["C", 0.3333, 0.5, 0.4383], ["C", 0.5, 0.8333, 0.4383], ["C", 0.5, 0.3333, 0.4383], ["C", 0.6667, 0.6667, 0.4383], ["C", 0.8333, 0.0, 0.4383], ["C", 0.6667, 0.1667, 0.4383], ["C", 0.8333, 0.5, 0.4383], ["C", 0.0, 0.8333, 0.4383], ["C", 0.0, 0.3333, 0.4383], ["Si", 0.1667, 0.6667, 0.4002], ["Si", 0.3333, 0.0, 0.4002], ["Si", 0.1667, 0.1667, 0.4002], ["Si", 0.3333, 0.5, 0.4002], ["Si", 0.5, 0.8333, 0.4002], ["Si", 0.5, 0.3333, 0.4002], ["Si", 0.6667, 0.6667, 0.4002], ["Si", 0.8333, 0.0, 0.4002], ["Si", 0.6667, 0.1667, 0.4002], ["Si", 0.8333, 0.5, 0.4002], ["Si", 0.0, 0.8333, 0.4002], ["Si", 0.0, 0.3333, 0.4002], ["C", 1.0, 0.5, 0.3876], ["C", 0.1667, 0.8333, 0.3876], ["C", 0.0, 0.0, 0.3876], ["C", 0.1667, 0.3333, 0.3876], ["C", 0.3333, 0.6667, 0.3876], ["C", 0.3333, 0.1667, 0.3876], ["C", 0.5, 0.5, 0.3876], ["C", 0.6667, 0.8333, 0.3876], ["C", 0.5, 1.0, 0.3876], ["C", 0.6667, 0.3333, 0.3876], ["C", 0.8333, 0.6667, 0.3876], ["C", 0.8333, 0.1667, 0.3876], ["Si", 1.0, 0.5, 0.3495], ["Si", 0.1667, 0.8333, 0.3495], ["Si", 0.0, 0.0, 0.3495], ["Si", 0.1667, 0.3333, 0.3495], ["Si", 0.3333, 0.6667, 0.3495], ["Si", 0.3333, 0.1667, 0.3495], ["Si", 0.5, 0.5, 0.3495], ["Si", 0.6667, 0.8333, 0.3495], ["Si", 0.5, 1.0, 0.3495], ["Si", 0.6667, 0.3333, 0.3495], ["Si", 0.8333, 0.6667, 0.3495], ["Si", 0.8333, 0.1667, 0.3495], ["C", 0.1667, 0.6667, 0.3367], ["C", 0.3333, 0.0, 0.3367], ["C", 0.1667, 0.1667, 0.3367], ["C", 0.3333, 0.5, 0.3367], ["C", 0.5, 0.8333, 0.3367], ["C", 0.5, 0.3333, 0.3367], ["C", 0.6667, 0.6667, 0.3367], ["C", 0.8333, 0.0, 0.3367], ["C", 0.6667, 0.1667, 0.3367], ["C", 0.8333, 0.5, 0.3367], ["C", 0.0, 0.8333, 0.3367], ["C", 0.0, 0.3333, 0.3367], ["H", 0.1667, 0.6667, 0.3152], ["H", 0.3333, 0.0, 0.3152], ["H", 0.1667, 0.1667, 0.3152], ["H", 0.3333, 0.5, 0.3152], ["H", 0.5, 0.8333, 0.3152], ["H", 0.5, 0.3333, 0.3152], ["H", 0.6667, 0.6667, 0.3152], ["H", 0.8333, 0.0, 0.3152], ["H", 0.6667, 0.1667, 0.3152], ["H", 0.8333, 0.5, 0.3152], ["H", 0.0, 0.8333, 0.3152], ["H", 0.0, 0.3333, 0.3152], ["Si", 0.0024, 0.503, 0.9996], ["Si", 0.1668, 0.8353, 0.9971], ["Si", 0.9993, 0.0038, 0.0007], ["Si", 0.1701, 0.3371, 0.0009], ["Si", 0.3387, 0.6729, 0.9981], ["Si", 0.3362, 0.167, 0.9993], ["Si", 0.4959, 0.494, 0.0007], ["Si", 0.667, 0.8305, 0.0007], ["Si", 0.5043, 0.0033, 0.9998], ["Si", 0.6717, 0.3364, 0.9996], ["Si", 0.8354, 0.6692, 0.0011], ["Si", 0.836, 0.1655, 0.001], ["C", 0.17, 0.6692, 0.0111], ["C", 0.3349, 1.0, 0.0116], ["C", 0.1694, 0.1696, 0.0128], ["C", 0.3342, 0.5046, 0.0125], ["C", 0.5017, 0.8351, 0.0126], ["C", 0.5032, 0.332, 0.0129], ["C", 0.6654, 0.6636, 0.0128], ["C", 0.8317, 0.9981, 0.0137], ["C", 0.6699, 0.1694, 0.0124], ["C", 0.8367, 0.5022, 0.013], ["C", 0.0018, 0.8368, 0.0123], ["C", 0.0023, 0.3359, 0.0125], ["Si", 0.1676, 0.6674, 0.0499], ["Si", 0.3333, 0.9997, 0.05], ["Si", 0.1674, 0.1671, 0.0508], ["Si", 0.3332, 0.5013, 0.0507], ["Si", 0.4997, 0.8334, 0.0507], ["Si", 0.5007, 0.3328, 0.0507], ["Si", 0.6664, 0.6661, 0.0508], ["Si", 0.8328, 0.9994, 0.0512], ["Si", 0.6668, 0.1671, 0.0507], ["Si", 0.8339, 0.5002, 0.0509], ["Si", 0.0008, 0.8341, 0.0505], ["Si", 0.0006, 0.3342, 0.0508], ["C", 0.1667, 0.5, 0.0633], ["C", 0.3333, 0.8333, 0.0633], ["C", 0.1667, 1.0, 0.0633], ["C", 0.3333, 0.3333, 0.0633], ["C", 0.5, 0.6667, 0.0633], ["C", 0.5, 0.1667, 0.0633], ["C", 0.6667, 0.5, 0.0633], ["C", 0.8333, 0.8333, 0.0633], ["C", 0.6667, 1.0, 0.0633], ["C", 0.8333, 0.3333, 0.0633], ["C", 0.0, 0.6667, 0.0633], ["C", 0.0, 0.1667, 0.0633], ["Si", 0.1667, 0.5, 0.1015], ["Si", 0.3333, 0.8333, 0.1015], ["Si", 0.1667, 1.0, 0.1015], ["Si", 0.3333, 0.3333, 0.1015], ["Si", 0.5, 0.6667, 0.1015], ["Si", 0.5, 0.1667, 0.1015], ["Si", 0.6667, 0.5, 0.1015], ["Si", 0.8333, 0.8333, 0.1015], ["Si", 0.6667, 1.0, 0.1015], ["Si", 0.8333, 0.3333, 0.1015], ["Si", 0.0, 0.6667, 0.1015], ["Si", 0.0, 0.1667, 0.1015], ["C", 0.1667, 0.6667, 0.1142], ["C", 0.3333, 0.0, 0.1142], ["C", 0.1667, 0.1667, 0.1142], ["C", 0.3333, 0.5, 0.1142], ["C", 0.5, 0.8333, 0.1142], ["C", 0.5, 0.3333, 0.1142], ["C", 0.6667, 0.6667, 0.1142], ["C", 0.8333, 0.0, 0.1142], ["C", 0.6667, 0.1667, 0.1142], ["C", 0.8333, 0.5, 0.1142], ["C", 0.0, 0.8333, 0.1142], ["C", 0.0, 0.3333, 0.1142], ["Si", 0.1667, 0.6667, 0.1523], ["Si", 0.3333, 0.0, 0.1523], ["Si", 0.1667, 0.1667, 0.1523], ["Si", 0.3333, 0.5, 0.1523], ["Si", 0.5, 0.8333, 0.1523], ["Si", 0.5, 0.3333, 0.1523], ["Si", 0.6667, 0.6667, 0.1523], ["Si", 0.8333, 0.0, 0.1523], ["Si", 0.6667, 0.1667, 0.1523], ["Si", 0.8333, 0.5, 0.1523], ["Si", 0.0, 0.8333, 0.1523], ["Si", 0.0, 0.3333, 0.1523], ["C", 1.0, 0.5, 0.1649], ["C", 0.1667, 0.8333, 0.1649], ["C", 0.0, 0.0, 0.1649], ["C", 0.1667, 0.3333, 0.1649], ["C", 0.3333, 0.6667, 0.1649], ["C", 0.3333, 0.1667, 0.1649], ["C", 0.5, 0.5, 0.1649], ["C", 0.6667, 0.8333, 0.1649], ["C", 0.5, 1.0, 0.1649], ["C", 0.6667, 0.3333, 0.1649], ["C", 0.8333, 0.6667, 0.1649], ["C", 0.8333, 0.1667, 0.1649], ["Si", 1.0, 0.5, 0.2031], ["Si", 0.1667, 0.8333, 0.2031], ["Si", 0.0, 0.0, 0.2031], ["Si", 0.1667, 0.3333, 0.2031], ["Si", 0.3333, 0.6667, 0.2031], ["Si", 0.3333, 0.1667, 0.2031], ["Si", 0.5, 0.5, 0.2031], ["Si", 0.6667, 0.8333, 0.2031], ["Si", 0.5, 1.0, 0.2031], ["Si", 0.6667, 0.3333, 0.2031], ["Si", 0.8333, 0.6667, 0.2031], ["Si", 0.8333, 0.1667, 0.2031], ["C", 0.1667, 0.6667, 0.2158], ["C", 0.3333, 0.0, 0.2158], ["C", 0.1667, 0.1667, 0.2158], ["C", 0.3333, 0.5, 0.2158], ["C", 0.5, 0.8333, 0.2158], ["C", 0.5, 0.3333, 0.2158], ["C", 0.6667, 0.6667, 0.2158], ["C", 0.8333, 0.0, 0.2158], ["C", 0.6667, 0.1667, 0.2158], ["C", 0.8333, 0.5, 0.2158], ["C", 0.0, 0.8333, 0.2158], ["C", 0.0, 0.3333, 0.2158], ["H", 0.1667, 0.6667, 0.2373], ["H", 0.3333, 0.0, 0.2373], ["H", 0.1667, 0.1667, 0.2373], ["H", 0.3333, 0.5, 0.2373], ["H", 0.5, 0.8333, 0.2373], ["H", 0.5, 0.3333, 0.2373], ["H", 0.6667, 0.6667, 0.2373], ["H", 0.8333, 0.0, 0.2373], ["H", 0.6667, 0.1667, 0.2373], ["H", 0.8333, 0.5, 0.2373], ["H", 0.0, 0.8333, 0.2373], ["H", 0.0, 0.3333, 0.2373], ["O", 0.8319, 0.1606, 0.5857], ["Ca", 0.025, 0.705, 0.8061], ["O", 0.4591, 0.4912, 0.6966], ["Al", 0.5029, 0.1704, 0.6067], ["O", 0.8123, 0.5389, 0.9191], ["O", 0.2597, 0.7138, 0.7271], ["Ca", 0.3559, 0.3567, 0.6095], ["Al", 0.8425, 0.5149, 0.9523], ["O", 0.0872, 0.3176, 0.7408], ["Ca", 0.559, 0.9101, 0.6165], ["Ca", 0.5019, 0.6512, 0.6643], ["O", 0.8313, 0.6593, 0.9679], ["Al", 0.526, 0.8534, 0.952], ["Al", 0.8058, 0.84, 0.7186], ["O", 0.3582, 0.6923, 0.9639], ["Ca", 0.2627, 0.5006, 0.7175], ["O", 0.7201, 0.6904, 0.8372], ["Al", 0.01, 0.1795, 0.9494], ["Ca", 0.656, 0.0267, 0.7621], ["Ca", 0.9533, 0.095, 0.8222], ["O", 0.3482, 0.1715, 0.5842], ["O", 0.255, 0.1428, 0.7666], ["O", 0.1524, 0.1711, 0.9285], ["Al", 0.3212, 0.3045, 0.9475], ["O", 0.8179, 0.3039, 0.7516], ["Al", 0.5499, 0.5045, 0.727], ["O", 0.1558, 0.8335, 0.9651], ["O", 0.0813, 0.4238, 0.6831], ["O", 0.6657, 0.8289, 0.5843], ["Ca", 0.7155, 0.1779, 0.9367], ["O", 0.4261, 0.5135, 0.7499], ["Ca", 0.3682, 0.0902, 0.7332], ["O", 0.7105, 0.9265, 0.8057], ["Al", 0.951, 0.4842, 0.6779], ["O", 0.9908, 0.8656, 0.6415], ["O", 0.8171, 0.6732, 0.5847], ["O", 0.0119, 0.2658, 0.7913], ["O", 0.801, 0.9831, 0.6316], ["O", 0.991, 0.0207, 0.9682], ["O", 0.5781, 0.097, 0.7247], ["O", 0.5748, 0.352, 0.7284], ["O", 0.4809, 0.7019, 0.8369], ["O", 0.4697, 0.4694, 0.9686], ["O", 0.6959, 0.3496, 0.9662], ["O", 0.0366, 0.951, 0.8007], ["Ca", 0.0548, 0.918, 0.9368], ["Ca", 0.0703, 0.9511, 0.6838], ["Al", 0.7044, 0.8718, 0.8981], ["O", 0.3919, 0.1954, 0.6331], ["Ca", 0.5468, 0.0699, 0.6739], ["O", 0.6096, 0.1406, 0.6316], ["Ca", 0.221, 0.5106, 0.8442], ["O", 0.9887, 0.5014, 0.5866], ["Al", 0.6732, 0.835, 0.8366], ["O", 0.6722, 0.6861, 0.6331], ["O", 0.1442, 0.2514, 0.8468], ["O", 0.0101, 0.6546, 0.6927], ["O", 0.8562, 0.8569, 0.9084], ["O", 0.9633, 0.2688, 0.9233], ["O", 0.1517, 0.8327, 0.5871], ["O", 0.1697, 0.6795, 0.831], ["Al", 0.9249, 0.1085, 0.6086], ["Ca", 0.3426, 0.2429, 0.8372], ["O", 0.6154, 0.9311, 0.921], ["O", 0.1216, 0.1886, 0.68], ["Ca", 0.7795, 0.6498, 0.8837], ["O", 0.0132, 0.2621, 0.6306], ["O", 0.5243, 0.0027, 0.9667], ["O", 0.4259, 0.7968, 0.7771], ["O", 0.4379, 0.4565, 0.8092], ["Al", 0.9939, 0.3679, 0.765], ["Ca", 0.9276, 0.2014, 0.7075], ["Ca", 0.1574, 0.5068, 0.9348], ["O", 0.4872, 0.0183, 0.5859], ["Ca", 0.3673, 0.27, 0.6743], ["O", 0.1753, 0.3447, 0.5852], ["O", 0.3397, 0.0473, 0.8168], ["O", 0.6476, 0.3221, 0.5874], ["Ca", 0.267, 0.3505, 0.777], ["O", 0.2992, 0.4447, 0.6463], ["O", 0.4217, 0.4102, 0.9201], ["Al", 0.8195, 0.8485, 0.6476], ["O", 0.6526, 0.8149, 0.9676], ["O", 0.7951, 0.982, 0.7354], ["Ca", 0.2551, 0.7856, 0.6861], ["O", 0.4771, 0.4468, 0.8639], ["O", 0.1712, 0.3365, 0.9666], ["Ca", 0.1753, 0.0094, 0.6131], ["O", 0.5203, 0.5233, 0.5841], ["Al", 0.697, 0.2867, 0.7252], ["Ca", 0.0889, 0.2371, 0.8906], ["Ca", 0.562, 0.6878, 0.779], ["O", 0.9934, 0.5059, 0.9658], ["O", 0.8523, 0.164, 0.9685], ["O", 0.9911, 0.8953, 0.7265], ["Ca", 0.3878, 0.8573, 0.8203], ["O", 0.7976, 0.3322, 0.6945], ["O", 0.5821, 0.6785, 0.8976], ["Al", 0.6675, 0.6784, 0.598], ["O", 0.3132, 0.0306, 0.6896], ["O", 0.9557, 0.5065, 0.6431], ["Ca", 0.6388, 0.6205, 0.9404], ["O", 0.0808, 0.5621, 0.7702], ["O", 0.4504, 0.8316, 0.6611], ["Ca", 0.9693, 0.6734, 0.6149], ["O", 0.1932, 0.85, 0.7718], ["O", 0.0046, 0.0287, 0.5874], ["O", 0.3466, 0.6814, 0.5877], ["O", 0.2506, 0.494, 0.8903], ["O", 0.7446, 0.9466, 0.8648], ["O", 0.7115, 0.6693, 0.7346], ["Al", 0.2545, 0.7276, 0.7619], ["Ca", 0.984, 0.684, 0.7348], ["Al", 0.2162, 0.006, 0.7905], ["O", 0.7917, 0.8438, 0.6831], ["Al", 0.1243, 0.3244, 0.6593], ["O", 0.3374, 0.1749, 0.9668], ["Ca", 0.1686, 0.5127, 0.6122], ["Al", 0.532, 0.5634, 0.8364], ["Ca", 0.8216, 0.3174, 0.6163], ["Ca", 0.0075, 0.0528, 0.7596], ["Al", 0.423, 0.5088, 0.8927]]}, "structure_after_r2scan": {"lattice_angstrom": [[9.228, 5.328, 0.0], [-9.228, 5.328, 0.0], [0.0, 0.0, 49.599]], "sites_fractional": [["Si", 0.9975, 0.4983, 0.5535], ["Si", 0.1638, 0.8307, 0.554], ["Si", 0.9991, 0.0033, 0.5531], ["Si", 0.1685, 0.3351, 0.5525], ["Si", 0.3351, 0.669, 0.5548], ["Si", 0.3334, 0.1648, 0.551], ["Si", 0.5006, 0.5022, 0.5506], ["Si", 0.6654, 0.8339, 0.5511], ["Si", 0.4954, 0.0009, 0.5525], ["Si", 0.6623, 0.3311, 0.5539], ["Si", 0.832, 0.6673, 0.5513], ["Si", 0.8314, 0.1645, 0.5524], ["C", 0.1659, 0.6655, 0.5411], ["C", 0.3291, 0.9967, 0.5394], ["C", 0.1664, 0.1668, 0.54], ["C", 0.334, 0.5028, 0.5399], ["C", 0.4989, 0.8353, 0.5404], ["C", 0.4997, 0.3338, 0.5396], ["C", 0.6668, 0.6681, 0.5385], ["C", 0.8328, 0.0, 0.5396], ["C", 0.6655, 0.1671, 0.5404], ["C", 0.8305, 0.4984, 0.5408], ["C", 0.9993, 0.8353, 0.5406], ["C", 0.9988, 0.3324, 0.5404], ["Si", 0.1668, 0.6664, 0.5026], ["Si", 0.3321, 0.9985, 0.5017], ["Si", 0.1664, 0.1664, 0.5018], ["Si", 0.3331, 0.5008, 0.5019], ["Si", 0.4992, 0.8335, 0.5021], ["Si", 0.5003, 0.3334, 0.5016], ["Si", 0.6667, 0.6669, 0.5011], ["Si", 0.8335, 1.0, 0.5016], ["Si", 0.6665, 0.1669, 0.5021], ["Si", 0.8325, 0.499, 0.5022], ["Si", 0.0003, 0.8341, 0.5021], ["Si", 0.9999, 0.3333, 0.5021], ["C", 0.1667, 0.5, 0.4892], ["C", 0.3333, 0.8333, 0.4892], ["C", 0.1667, 1.0, 0.4892], ["C", 0.3333, 0.3333, 0.4892], ["C", 0.5, 0.6667, 0.4892], ["C", 0.5, 0.1667, 0.4892], ["C", 0.6667, 0.5, 0.4892], ["C", 0.8333, 0.8333, 0.4892], ["C", 0.6667, 1.0, 0.4892], ["C", 0.8333, 0.3333, 0.4892], ["C", 0.0, 0.6667, 0.4892], ["C", 0.0, 0.1667, 0.4892], ["Si", 0.1667, 0.5, 0.451], ["Si", 0.3333, 0.8333, 0.451], ["Si", 0.1667, 1.0, 0.451], ["Si", 0.3333, 0.3333, 0.451], ["Si", 0.5, 0.6667, 0.451], ["Si", 0.5, 0.1667, 0.451], ["Si", 0.6667, 0.5, 0.451], ["Si", 0.8333, 0.8333, 0.451], ["Si", 0.6667, 1.0, 0.451], ["Si", 0.8333, 0.3333, 0.451], ["Si", 0.0, 0.6667, 0.451], ["Si", 0.0, 0.1667, 0.451], ["C", 0.1667, 0.6667, 0.4383], ["C", 0.3333, 0.0, 0.4383], ["C", 0.1667, 0.1667, 0.4383], ["C", 0.3333, 0.5, 0.4383], ["C", 0.5, 0.8333, 0.4383], ["C", 0.5, 0.3333, 0.4383], ["C", 0.6667, 0.6667, 0.4383], ["C", 0.8333, 0.0, 0.4383], ["C", 0.6667, 0.1667, 0.4383], ["C", 0.8333, 0.5, 0.4383], ["C", 0.0, 0.8333, 0.4383], ["C", 0.0, 0.3333, 0.4383], ["Si", 0.1667, 0.6667, 0.4002], ["Si", 0.3333, 0.0, 0.4002], ["Si", 0.1667, 0.1667, 0.4002], ["Si", 0.3333, 0.5, 0.4002], ["Si", 0.5, 0.8333, 0.4002], ["Si", 0.5, 0.3333, 0.4002], ["Si", 0.6667, 0.6667, 0.4002], ["Si", 0.8333, 0.0, 0.4002], ["Si", 0.6667, 0.1667, 0.4002], ["Si", 0.8333, 0.5, 0.4002], ["Si", 0.0, 0.8333, 0.4002], ["Si", 0.0, 0.3333, 0.4002], ["C", 1.0, 0.5, 0.3876], ["C", 0.1667, 0.8333, 0.3876], ["C", 0.0, 0.0, 0.3876], ["C", 0.1667, 0.3333, 0.3876], ["C", 0.3333, 0.6667, 0.3876], ["C", 0.3333, 0.1667, 0.3876], ["C", 0.5, 0.5, 0.3876], ["C", 0.6667, 0.8333, 0.3876], ["C", 0.5, 1.0, 0.3876], ["C", 0.6667, 0.3333, 0.3876], ["C", 0.8333, 0.6667, 0.3876], ["C", 0.8333, 0.1667, 0.3876], ["Si", 1.0, 0.5, 0.3495], ["Si", 0.1667, 0.8333, 0.3495], ["Si", 0.0, 0.0, 0.3495], ["Si", 0.1667, 0.3333, 0.3495], ["Si", 0.3333, 0.6667, 0.3495], ["Si", 0.3333, 0.1667, 0.3495], ["Si", 0.5, 0.5, 0.3495], ["Si", 0.6667, 0.8333, 0.3495], ["Si", 0.5, 1.0, 0.3495], ["Si", 0.6667, 0.3333, 0.3495], ["Si", 0.8333, 0.6667, 0.3495], ["Si", 0.8333, 0.1667, 0.3495], ["C", 0.1667, 0.6667, 0.3367], ["C", 0.3333, 0.0, 0.3367], ["C", 0.1667, 0.1667, 0.3367], ["C", 0.3333, 0.5, 0.3367], ["C", 0.5, 0.8333, 0.3367], ["C", 0.5, 0.3333, 0.3367], ["C", 0.6667, 0.6667, 0.3367], ["C", 0.8333, 0.0, 0.3367], ["C", 0.6667, 0.1667, 0.3367], ["C", 0.8333, 0.5, 0.3367], ["C", 0.0, 0.8333, 0.3367], ["C", 0.0, 0.3333, 0.3367], ["H", 0.1667, 0.6667, 0.3152], ["H", 0.3333, 0.0, 0.3152], ["H", 0.1667, 0.1667, 0.3152], ["H", 0.3333, 0.5, 0.3152], ["H", 0.5, 0.8333, 0.3152], ["H", 0.5, 0.3333, 0.3152], ["H", 0.6667, 0.6667, 0.3152], ["H", 0.8333, 0.0, 0.3152], ["H", 0.6667, 0.1667, 0.3152], ["H", 0.8333, 0.5, 0.3152], ["H", 0.0, 0.8333, 0.3152], ["H", 0.0, 0.3333, 0.3152], ["Si", 0.0015, 0.5009, 0.9998], ["Si", 0.1661, 0.8334, 0.9972], ["Si", 0.998, 0.0018, 0.0009], ["Si", 0.1686, 0.3346, 0.001], ["Si", 0.3368, 0.6701, 0.9984], ["Si", 0.3347, 0.1645, 0.9996], ["Si", 0.4939, 0.492, 0.0008], ["Si", 0.666, 0.8289, 0.0006], ["Si", 0.5031, 0.0012, 0.9997], ["Si", 0.6703, 0.3346, 0.9995], ["Si", 0.8342, 0.6673, 0.001], ["Si", 0.8351, 0.1638, 0.0012], ["C", 0.1688, 0.6673, 0.0111], ["C", 0.3342, 0.998, 0.0116], ["C", 0.1682, 0.1676, 0.0129], ["C", 0.3327, 0.5024, 0.0126], ["C", 0.5008, 0.8334, 0.0125], ["C", 0.5021, 0.3304, 0.0128], ["C", 0.6644, 0.6621, 0.0125], ["C", 0.8305, 0.9963, 0.0137], ["C", 0.6688, 0.1677, 0.0122], ["C", 0.8357, 0.5007, 0.0129], ["C", 0.0008, 0.835, 0.0122], ["C", 0.0014, 0.3342, 0.0126], ["Si", 0.1674, 0.667, 0.05], ["Si", 0.3332, 0.9993, 0.0501], ["Si", 0.1671, 0.1668, 0.0508], ["Si", 0.3328, 0.5008, 0.0507], ["Si", 0.4996, 0.8331, 0.0506], ["Si", 0.5007, 0.3325, 0.0507], ["Si", 0.6662, 0.6657, 0.0508], ["Si", 0.8323, 0.9988, 0.0512], ["Si", 0.6666, 0.1668, 0.0506], ["Si", 0.8336, 0.4999, 0.0508], ["Si", 0.0005, 0.8338, 0.0504], ["Si", 0.0005, 0.3339, 0.0508], ["C", 0.1667, 0.5, 0.0633], ["C", 0.3333, 0.8333, 0.0633], ["C", 0.1667, 1.0, 0.0633], ["C", 0.3333, 0.3333, 0.0633], ["C", 0.5, 0.6667, 0.0633], ["C", 0.5, 0.1667, 0.0633], ["C", 0.6667, 0.5, 0.0633], ["C", 0.8333, 0.8333, 0.0633], ["C", 0.6667, 1.0, 0.0633], ["C", 0.8333, 0.3333, 0.0633], ["C", 0.0, 0.6667, 0.0633], ["C", 0.0, 0.1667, 0.0633], ["Si", 0.1667, 0.5, 0.1015], ["Si", 0.3333, 0.8333, 0.1015], ["Si", 0.1667, 1.0, 0.1015], ["Si", 0.3333, 0.3333, 0.1015], ["Si", 0.5, 0.6667, 0.1015], ["Si", 0.5, 0.1667, 0.1015], ["Si", 0.6667, 0.5, 0.1015], ["Si", 0.8333, 0.8333, 0.1015], ["Si", 0.6667, 1.0, 0.1015], ["Si", 0.8333, 0.3333, 0.1015], ["Si", 0.0, 0.6667, 0.1015], ["Si", 0.0, 0.1667, 0.1015], ["C", 0.1667, 0.6667, 0.1142], ["C", 0.3333, 0.0, 0.1142], ["C", 0.1667, 0.1667, 0.1142], ["C", 0.3333, 0.5, 0.1142], ["C", 0.5, 0.8333, 0.1142], ["C", 0.5, 0.3333, 0.1142], ["C", 0.6667, 0.6667, 0.1142], ["C", 0.8333, 0.0, 0.1142], ["C", 0.6667, 0.1667, 0.1142], ["C", 0.8333, 0.5, 0.1142], ["C", 0.0, 0.8333, 0.1142], ["C", 0.0, 0.3333, 0.1142], ["Si", 0.1667, 0.6667, 0.1523], ["Si", 0.3333, 0.0, 0.1523], ["Si", 0.1667, 0.1667, 0.1523], ["Si", 0.3333, 0.5, 0.1523], ["Si", 0.5, 0.8333, 0.1523], ["Si", 0.5, 0.3333, 0.1523], ["Si", 0.6667, 0.6667, 0.1523], ["Si", 0.8333, 0.0, 0.1523], ["Si", 0.6667, 0.1667, 0.1523], ["Si", 0.8333, 0.5, 0.1523], ["Si", 0.0, 0.8333, 0.1523], ["Si", 0.0, 0.3333, 0.1523], ["C", 1.0, 0.5, 0.1649], ["C", 0.1667, 0.8333, 0.1649], ["C", 0.0, 0.0, 0.1649], ["C", 0.1667, 0.3333, 0.1649], ["C", 0.3333, 0.6667, 0.1649], ["C", 0.3333, 0.1667, 0.1649], ["C", 0.5, 0.5, 0.1649], ["C", 0.6667, 0.8333, 0.1649], ["C", 0.5, 1.0, 0.1649], ["C", 0.6667, 0.3333, 0.1649], ["C", 0.8333, 0.6667, 0.1649], ["C", 0.8333, 0.1667, 0.1649], ["Si", 1.0, 0.5, 0.2031], ["Si", 0.1667, 0.8333, 0.2031], ["Si", 0.0, 0.0, 0.2031], ["Si", 0.1667, 0.3333, 0.2031], ["Si", 0.3333, 0.6667, 0.2031], ["Si", 0.3333, 0.1667, 0.2031], ["Si", 0.5, 0.5, 0.2031], ["Si", 0.6667, 0.8333, 0.2031], ["Si", 0.5, 1.0, 0.2031], ["Si", 0.6667, 0.3333, 0.2031], ["Si", 0.8333, 0.6667, 0.2031], ["Si", 0.8333, 0.1667, 0.2031], ["C", 0.1667, 0.6667, 0.2158], ["C", 0.3333, 0.0, 0.2158], ["C", 0.1667, 0.1667, 0.2158], ["C", 0.3333, 0.5, 0.2158], ["C", 0.5, 0.8333, 0.2158], ["C", 0.5, 0.3333, 0.2158], ["C", 0.6667, 0.6667, 0.2158], ["C", 0.8333, 0.0, 0.2158], ["C", 0.6667, 0.1667, 0.2158], ["C", 0.8333, 0.5, 0.2158], ["C", 0.0, 0.8333, 0.2158], ["C", 0.0, 0.3333, 0.2158], ["H", 0.1667, 0.6667, 0.2373], ["H", 0.3333, 0.0, 0.2373], ["H", 0.1667, 0.1667, 0.2373], ["H", 0.3333, 0.5, 0.2373], ["H", 0.5, 0.8333, 0.2373], ["H", 0.5, 0.3333, 0.2373], ["H", 0.6667, 0.6667, 0.2373], ["H", 0.8333, 0.0, 0.2373], ["H", 0.6667, 0.1667, 0.2373], ["H", 0.8333, 0.5, 0.2373], ["H", 0.0, 0.8333, 0.2373], ["H", 0.0, 0.3333, 0.2373], ["O", 0.8288, 0.1509, 0.5856], ["Ca", 0.0194, 0.6726, 0.8057], ["O", 0.4611, 0.4722, 0.6965], ["Al", 0.5001, 0.1592, 0.6061], ["O", 0.8206, 0.5385, 0.9189], ["O", 0.2567, 0.6884, 0.7269], ["Ca", 0.3575, 0.348, 0.6089], ["Al", 0.8434, 0.5124, 0.9524], ["O", 0.0886, 0.2931, 0.7403], ["Ca", 0.5468, 0.8916, 0.615], ["Ca", 0.4999, 0.6324, 0.6639], ["O", 0.8301, 0.6563, 0.9676], ["Al", 0.5211, 0.847, 0.9521], ["Al", 0.8064, 0.8172, 0.7183], ["O", 0.3547, 0.6868, 0.9639], ["Ca", 0.2626, 0.4782, 0.717], ["O", 0.7127, 0.6657, 0.8379], ["Al", 0.0081, 0.1749, 0.9497], ["Ca", 0.6515, 0.9995, 0.7611], ["Ca", 0.9471, 0.0677, 0.8223], ["O", 0.3464, 0.1636, 0.584], ["O", 0.2499, 0.1146, 0.7665], ["O", 0.151, 0.1667, 0.9287], ["Al", 0.3203, 0.2993, 0.948], ["O", 0.8153, 0.2745, 0.7509], ["Al", 0.5519, 0.4822, 0.7268], ["O", 0.156, 0.8307, 0.965], ["O", 0.0786, 0.4017, 0.6832], ["O", 0.6657, 0.8219, 0.5843], ["Ca", 0.7123, 0.1716, 0.9378], ["O", 0.428, 0.4904, 0.7497], ["Ca", 0.3685, 0.0721, 0.7325], ["O", 0.707, 0.8978, 0.8047], ["Al", 0.949, 0.462, 0.6774], ["O", 0.9892, 0.8527, 0.6412], ["O", 0.818, 0.6672, 0.5847], ["O", 0.0059, 0.2314, 0.7899], ["O", 0.7933, 0.9658, 0.6317], ["O", 0.9887, 0.0171, 0.9683], ["O", 0.5744, 0.0715, 0.7243], ["O", 0.5735, 0.3273, 0.7281], ["O", 0.4741, 0.6759, 0.8352], ["O", 0.4654, 0.4662, 0.9686], ["O", 0.6948, 0.3476, 0.9659], ["O", 0.0323, 0.9244, 0.801], ["Ca", 0.0506, 0.9118, 0.9381], ["Ca", 0.0701, 0.9341, 0.6832], ["Al", 0.6949, 0.8588, 0.8977], ["O", 0.3889, 0.1817, 0.6327], ["Ca", 0.5458, 0.0481, 0.6728], ["O", 0.6049, 0.1259, 0.6312], ["Ca", 0.2188, 0.4874, 0.8457], ["O", 0.9877, 0.4925, 0.5865], ["Al", 0.6659, 0.8099, 0.8361], ["O", 0.6711, 0.6716, 0.6328], ["O", 0.1354, 0.2288, 0.8467], ["O", 0.0057, 0.6304, 0.6928], ["O", 0.8551, 0.8572, 0.9075], ["O", 0.9577, 0.259, 0.923], ["O", 0.1503, 0.8265, 0.5869], ["O", 0.1648, 0.6511, 0.8307], ["Al", 0.9152, 0.091, 0.6083], ["Ca", 0.3329, 0.2169, 0.8377], ["O", 0.6028, 0.9165, 0.9202], ["O", 0.1202, 0.1698, 0.6797], ["Ca", 0.788, 0.6504, 0.8846], ["O", 0.0101, 0.243, 0.6303], ["O", 0.5232, 0.999, 0.9665], ["O", 0.4193, 0.7692, 0.7771], ["O", 0.4369, 0.4297, 0.8089], ["Al", 0.9913, 0.3385, 0.7643], ["Ca", 0.928, 0.1788, 0.7069], ["Ca", 0.1545, 0.4994, 0.9356], ["O", 0.4852, 0.0098, 0.5854], ["Ca", 0.3667, 0.2525, 0.6735], ["O", 0.1784, 0.3395, 0.5851], ["O", 0.3352, 0.0233, 0.8168], ["O", 0.6459, 0.3142, 0.5875], ["Ca", 0.2661, 0.3252, 0.7764], ["O", 0.2976, 0.4266, 0.6466], ["O", 0.4285, 0.397, 0.9206], ["Al", 0.8173, 0.8336, 0.6473], ["O", 0.6505, 0.8119, 0.9674], ["O", 0.7931, 0.9564, 0.7352], ["Ca", 0.2503, 0.7633, 0.6859], ["O", 0.4577, 0.4212, 0.8638], ["O", 0.1688, 0.3321, 0.9666], ["Ca", 0.1697, 0.0022, 0.6121], ["O", 0.5196, 0.5176, 0.584], ["Al", 0.6949, 0.2606, 0.7245], ["Ca", 0.0787, 0.2191, 0.8912], ["Ca", 0.5543, 0.6617, 0.7802], ["O", 0.9926, 0.5017, 0.9659], ["O", 0.8521, 0.1618, 0.9686], ["O", 0.992, 0.8748, 0.7261], ["Ca", 0.3796, 0.8309, 0.8199], ["O", 0.7954, 0.3067, 0.6938], ["O", 0.5804, 0.6632, 0.897], ["Al", 0.6678, 0.671, 0.5976], ["O", 0.3124, 0.011, 0.6893], ["O", 0.9613, 0.4929, 0.6427], ["Ca", 0.6352, 0.6142, 0.9412], ["O", 0.0766, 0.532, 0.7701], ["O", 0.442, 0.8088, 0.6602], ["Ca", 0.9696, 0.6615, 0.6142], ["O", 0.186, 0.8193, 0.7729], ["O", 0.9996, 0.0189, 0.5869], ["O", 0.3441, 0.6746, 0.5877], ["O", 0.2475, 0.4767, 0.8914], ["O", 0.7301, 0.926, 0.8636], ["O", 0.7176, 0.6445, 0.734], ["Al", 0.2483, 0.6995, 0.7617], ["Ca", 0.9749, 0.6601, 0.734], ["Al", 0.2109, 0.9787, 0.7906], ["O", 0.7914, 0.8262, 0.683], ["Al", 0.1219, 0.3051, 0.6588], ["O", 0.334, 0.1693, 0.9671], ["Ca", 0.1673, 0.5016, 0.6119], ["Al", 0.5253, 0.5371, 0.8365], ["Ca", 0.8183, 0.3054, 0.6157], ["Ca", 0.0024, 0.0271, 0.76], ["Al", 0.4201, 0.491, 0.8935]]}, "definitions": "The barrier for holes is the channel's valence edge less the insulator's, and that for electrons is the insulator's conduction edge less the channel's. By our own rule, the glass's valence edge passes over one filled level for every 20 anions, which in oxides usually puts it 0.2 to 0.7 eV under the highest, and with nitrogen can put it further. Its conduction edge passes over up to as many empty levels that are spread over fewer than ten atoms.", "run_times": ["r²SCAN and HSE06 on the channel's crystal (8 atoms): 8 s on 16 vCPUs (Intel Xeon).", "melt, quench and vibrations of the glass with PET-MAD, 6 runs (121 atoms): 2,445 to 3,901 s each on 4 vCPUs (AMD EPYC).", "r²SCAN relaxation of the glass in the DFT code, 6 runs (121 atoms): 90 to 848 s each on 16 vCPUs (AMD EPYC).", "levels of the glass in the DFT code, once with HSE06 and twice with dielectric-dependent PBE0, 6 runs (121 atoms): 281 to 535 s each on 16 vCPUs (AMD EPYC, Intel Xeon).", "melt and quench of the insulator on the channel with PET-MAD, 10 runs (290 atoms): 707 to 3,096 s each on 16 vCPUs (AMD EPYC, Intel Xeon).", "r²SCAN relaxation of the stack in the DFT code, 10 runs (386 atoms): 170 to 411 s each on 16 vCPUs (AMD EPYC, Intel Xeon)."]}